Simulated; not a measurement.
{"film": "amorphous In–Sn–Zn oxide (In:Sn:Zn = 1:1:1)", "defect": "a proton", "series": "Protons in whole cells of amorphous oxides, from film to film", "method": "Plane-wave PAW DFT in our DFT code, at the one k-point (¼, ¼, ¼) and at the film's own fixed lattice. r²SCAN found the structures, with the middle of a smooth cutoff at 330 eV in the searches and then at 540 eV. HSE06, DD-PBE0 and HISS are single points at those structures, at 510 eV. DD-PBE0 has 1/ε∞ = 0.256 of exact exchange, by the film's calculated ε∞, and HISS is a double range-separated hybrid. An even number of electrons was relaxed without spin, and then tested for a lower magnetic state in r²SCAN, but not in the hybrids. \"HSE06, relaxed\" has each structure converged again in HSE06. The search alone was at the k-point (½, ½, ½). A site is named by the metals about its O in the perfect film. The proton was relaxed from three starts on every O, and from more on the lower ones, with no anneal of the film. The hydride was relaxed in holes throughout the cell, and again about the lowest. A minimum or a hop wasn't kept if its atoms that move over 0.5 Å are 20 or more, and form a chain across the cell, and so join their own images. A glass can relax for good when it's disturbed. So at low or limiting minima the defect was undone and the film relaxed, and any gain of over 0.05 eV was added back there, and at each minimum that is nearer to that film than to the first. That test can miss a gain, so a low site may still owe some of its depth to one. It can also find a gain that a form hadn't taken, which puts that form too high. At −1, H was also searched throughout the cell as a hydroxyl beside two electrons that metals trap, mostly by drawing two metals together as the O between them made way, or by making room for a lone pair on any Sn, Sb or Ge. That search was at (¼, ¼, ¼), and passed over any form whose undoing left the glass itself lower. Each such form has its own correction for images. It had no hops, so how fast it arises is unknown. Hops between those minima were then tried in rounds, the likeliest to carry the flow first, by nudged elastic bands or from guessed saddles, and each saddle was converged and relaxed down both sides. It gets the lesser of their gains, and lies no lower than either. A converged elastic band also joins its own ends, at its top, and a low one that failed to was run longer, with twice the images. A band can step over a narrow saddle or a gain, or pass through a minimum or a hop that spans the cell, and so may join its ends too low. The search paired only minima whose O lie within 3.5 Å in the perfect film, and tried at most two hops between two O. But the film can shift two O together, so a last stage also allowed pairs whose O lie further apart, and any hop that was guessed to be low. It tried those that were likely to lower the way across, in up to six rounds. The long-range barrier is the top of the lowest way that was found from a site to its own periodic image, over the cell's lowest site, without the zero-point energy. The diffusivity D is that of one defect in equilibrium on the whole periodic network, as the mean of three axes. The search aims at the lowest way in any direction, so D is often that of one channel, which repeats from cell to cell. Rates are from harmonic transition-state theory with quantum modes and no thermal expansion, times Skodje and Truhlar's tunnelling factor for a parabolic barrier. A prefactor is one saddle's rate divided by exp(−barrier/kT), so it includes the zero-point energy, which the barrier leaves out. Every method's rate has r²SCAN's prefactor, in which any other mode within 15 cm⁻¹ of zero counts as 15. The modes are the whole cell's, at the search's settings. A site's share of the time includes its vibrations' free energy, and a rate from the lowest site counts only for that site's share. Only the sites and saddles that matter most were converged at 540 eV, and have their own hybrids and modes. The rest keep the search's energies, moved as those moved on average, though a hybrid can reorder them by a few tenths of an eV. A step's free energy is never taken as lower than that of either end. Where unconverged minima more than halved D in that way, the weightiest were converged too. A missed hop would make D too low, and a missed deeper site too high. A real film also has rarer and deeper sites than one cell, and other defects that trap, so fewer defects should move more slowly there. A formation energy has the Fermi level at the same method's conduction edge, with the atoms at rest, counts O from ½O₂ and H from ½H₂, and has Kumagai and Oba's correction for a charge's images, as the mean over the cell's converged structures at that charge. The level is the Fermi level at which the lowest forms that were found at the two charges tie, wherever they lie in the cell. It's counted from that edge, so one in the gap is negative. D at the edge is for the Fermi level at the conduction edge, if the proton freely becomes the cell's lowest hydride or, where that was searched, its lowest hydroxyl beside two trapped electrons, which are assumed not to move. It counts H's own three modes in each. A hydride can in fact hop, which may raise it by several decades where the (+1/−1) level is in the gap, while a lower form at −1 would lower it. A metal counts as bonded to O and to H within 2.65 and 2.45 Å for In, 2.6 and 2.35 Å for Sn and 2.5 and 2.25 Å for Zn. A bond to O is broken or made if it passes that by 0.15 Å on both sides.", "film's_making": "The film is modelled by 6 cubic and periodic cells of 150 atoms, with no surface and no hydrogen of their own. They're fully oxidised (In at +3, Sn at +4, Zn at +2), so no cation dopes them, and they have no carriers. A learned potential cooled each from a melt, at 30 K/ps from 1,900 to 700 K, at no pressure. Its cations began mixed at random, and cells so small can't show whether they would separate. 1 more of this film's cells was dropped for beginning to crystallise. r²SCAN relaxed the cells to zero pressure, though a cube keeps a shear stress, mostly of 1 to 2 GPa, and aged them: it put a vacancy (neutral, and +2) or a proton at each O, or a hydride beside each metal atom, relaxed, undid that and relaxed again, and kept forms that were over 0.04 eV lower with no O–O or metal–metal bond. A wider search can still find lower ones. A sputtered or ALD film isn't made so, and its structure may differ.", "known_errors": "The following tests are of the same methods in amorphous In–Ga–Zn oxides, and not in this film. In six cells of different compositions, r²SCAN's search went on with more starts at every O and about 70% more hops, but within its limits on which minima it pairs. That moved the barrier by at most 0.04 eV (3%), and D at 300 °C by at most 0.4 of a decade. An anneal by a learned potential, of 32 ps at up to 900 K, then led to a deeper site in two, by 0.12 and 0.18 eV (9 and 15% of the barrier, and about a decade in D), or in all six, by up to 0.5, if changes that span the cell count. In 14 cells the lowest site and the two weightiest saddles were converged again in a cell eight times as large, in r²SCAN at the lower cutoff and with no new search. The heights of 27 saddles moved by 0.12 eV (root mean square; 9% of the mean barrier), and by up to 0.3, while 1 didn't converge. None of those cells was of lowered density. Some of a site's depth in a hybrid may be a gain of the film's that r²SCAN lacks. The remaining tests were of single hops in such films. At the full cutoff and with opposite finite differences, 12 hops' r²SCAN prefactors moved by 0.08 of a decade (root mean square; 20%), but the harmonic approximation itself wasn't tested. At the same structures, 31 r²SCAN barriers differed in VASP by 0.05 eV (root mean square; 6%). Against the RPA at the same structures, 36 barriers of defects with H were on average 12% lower in r²SCAN, and 7 to 8% in HSE06 and DD-PBE0, while HISS's scattered by 12%. For 24 of bare vacancies, the root mean square difference was 5% in HSE06 and DD-PBE0, 10% in r²SCAN and 14% in HISS.", "lab_check": "Nothing that this method gives for defects in this film has been checked against measurements. Against six measured amorphous oxides with Sn or Mg, HSE06's gaps were on average 31% too narrow, and HISS's and DD-PBE0's 12 and 15% off (root mean squares). What follows is of the same method in oxides of In, Ga and Zn alone. For H⁺ in crystalline In₂O₃, HSE06's diffusivity at 450 °C was 6 times the measured one, within our bar of 30 times, but its activation energy was 44% (0.21 eV) too high, which misses our bar of 25%. In amorphous InGaZnO₄, HSE06's diffusivity (a geometric mean of eight cells) was off from four measured ones by a factor of 12 (from the logarithms' root mean square), within the bar of 30, being about 12 times too low at 100 °C and 19 times too high at 400. Its activation energy was 54% (0.44 eV) over the slope through those four, which misses the bar of 25%, and the other methods' were 46 to 68% over. The search was widened after the first comparison, in which HSE06 had a factor of 14 and 61%. The four are from one study, by way of a later paper's figure, of films rich in H whose ratio we took to be 1:1:1, and don't lie on one line: deuterium's slope up to 200 °C is 0.89 eV, and H's from 300 °C is 1.29. In crystalline ZnO, where we set no bar as measured slopes disagree, HSE06's diffusivity at 300 °C was about 85 times two measured ones, which traps may lower. Models of films' anneals and transistors' drift that were built on like calculations have missed their tests against measurements.", "cell": {"name": "cell 1", "atoms": "In20 Sn20 Zn20 O90", "side_Å": 12.37, "film's_density_g/cm³": 6.49, "defects_per_cm³": "5e+20"}, "search": "408 relaxations and 370 tried hops (10 of them in the last stage) gave 343 minima and 256 saddles that were kept. Of those, 4 sites and 11 tops were converged at 540 eV and kept, which in r²SCAN at 300 °C have 99% of the defect's time and 84% of the resistance. The main ones are given.", "lowest_sites": [{"site": "O 131 (In2Zn)", "hydrogen": [{"nearest_O_Å": 1.03, "next_O_Å": 1.46, "between_those_O_Å": 2.48, "nearest_O's_metals": "Zn at 1.98 Å (4 O), In at 2.16 Å (6 O), In at 2.21 Å (6 O)", "Bader_charge_e": 0.63}], "film's_change": {"furthest_move": "O by 1.22 Å", "move_over_0.5_Å": "4 O, 1 Sn and 1 Zn", "bonds_broken": "1 In–O, 2 Sn–O and 4 Zn–O", "bonds_made": "2 In–O, 1 Sn–O and 3 Zn–O"}, "over_the_lowest_eV": {"r²SCAN": 0.0, "HSE06": 0.0, "DD-PBE0": 0.0, "HISS": 0.0, "HSE06, relaxed": 0.0}, "share_of_the_defect's_time_in_r²SCAN": {"100 °C": "34%", "400 °C": "12%"}}, {"site": "O 131 (In2Zn)", "hydrogen": [{"nearest_O_Å": 0.988, "next_O_Å": 1.66, "between_those_O_Å": 2.62, "nearest_O's_metals": "Zn at 1.99 Å (5 O), In at 2.16 Å (6 O), In at 2.23 Å (6 O)", "Bader_charge_e": 0.62}], "film's_change": {"furthest_move": "In by 0.32 Å"}, "over_the_lowest_eV": {"r²SCAN": 0.08, "HSE06": 0.14, "DD-PBE0": 0.14, "HISS": 0.21, "HSE06, relaxed": 0.12}, "share_of_the_defect's_time_in_r²SCAN": {"100 °C": "7%", "400 °C": "9%"}}, {"site": "O 131 (In2Zn)", "hydrogen": [{"nearest_O_Å": 0.989, "next_O_Å": 1.64, "between_those_O_Å": 2.61, "nearest_O's_metals": "Zn at 2.00 Å (5 O), In at 2.16 Å (6 O), In at 2.21 Å (6 O)", "Bader_charge_e": 0.62}], "film's_change": {"furthest_move": "Zn by 0.61 Å", "move_over_0.5_Å": "1 Zn", "bonds_broken": "2 Zn–O", "bonds_made": "1 Zn–O"}, "over_the_lowest_eV": {"r²SCAN": 0.09, "HSE06": 0.15, "DD-PBE0": 0.15, "HISS": 0.23, "HSE06, relaxed": 0.13}, "share_of_the_defect's_time_in_r²SCAN": {"100 °C": "31%", "400 °C": "38%"}}, {"site": "O 131 (In2Zn)", "hydrogen": [{"nearest_O_Å": 0.987, "next_O_Å": 1.67, "between_those_O_Å": 2.62, "nearest_O's_metals": "Zn at 2.00 Å (5 O), In at 2.15 Å (6 O), In at 2.21 Å (6 O)", "Bader_charge_e": 0.62}], "film's_change": {"furthest_move": "Zn by 0.65 Å", "move_over_0.5_Å": "2 Zn", "bonds_broken": "3 Zn–O", "bonds_made": "3 Zn–O"}, "over_the_lowest_eV": {"r²SCAN": 0.1, "HSE06": 0.19, "DD-PBE0": 0.19, "HISS": 0.31, "HSE06, relaxed": 0.19}, "share_of_the_defect's_time_in_r²SCAN": {"100 °C": "27%", "400 °C": "39%"}}], "lowest_way_across_in_r²SCAN": {"steps": 33, "sites": "O 90 (In2Zn2), O 63 (InSnZn2), O 113 (Sn2Zn), O 107 (Sn3), O 67 (In2Sn), O 94 (Sn2Zn), O 105 (In2Zn2), O 121 (Zn4), O 111 (InSnZn), O 146 (SnZn2), O 112 (InSnZn), O 148 (In2Sn), O 112 (InSnZn), O 90 (In2Zn2)"}, "limiting_steps": [{"step": "the proton moves to another O", "top": "a saddle", "sites": ["In3Zn", "In2Zn2"], "H_moves_Å": 2.78, "film's_change": {"furthest_move": "In by 0.76 Å", "move_over_0.5_Å": "1 In", "bonds_broken": "2 In–O", "bonds_made": "1 In–O and 1 Zn–O"}, "hydrogen": [{"nearest_O_Å": 1.17, "next_O_Å": 1.29, "between_those_O_Å": 2.43, "nearest_O's_metals": "Zn at 1.95 Å (4 O), Zn at 2.09 Å (4 O), In at 2.10 Å (6 O)", "Bader_charge_e": 0.61}], "atoms_within_3.5_Å_of_the_moving_H_xyz": "H 0.00 0.00 0.00; O 0.56 -0.31 -0.98; O -0.66 0.65 0.89; In 0.27 2.27 -0.18; In -1.31 -0.03 -1.91; Zn 1.11 -2.14 -0.61; In 0.70 0.22 2.45; O 1.03 -1.95 1.37; O 1.86 1.60 1.03; O -1.46 2.01 -1.38; O -2.69 -0.86 -0.38; Zn -2.43 1.33 1.25; Zn 1.80 0.20 -2.59; O -0.67 -3.15 -0.76", "imaginary_wavenumber_cm⁻¹": 859, "over_the_lowest_site_eV": {"r²SCAN": 1.58, "HSE06": 1.67, "DD-PBE0": 1.69, "HISS": 1.89, "HSE06, relaxed": 1.64}, "prefactor_from_r²SCAN's_lowest_site_THz": {"100 °C": 1500.0, "200 °C": 630.0, "300 °C": 390.0, "400 °C": 280.0}, "share_of_the_network's_resistance_in_r²SCAN": {"100 °C": "74%", "400 °C": "44%"}}, {"step": "the film rearranges about the defect", "top": "a saddle", "sites": ["In2Zn2"], "H_moves_Å": 1.24, "film's_change": {"furthest_move": "Zn by 1.71 Å", "move_over_0.5_Å": "1 Zn", "bonds_broken": "1 Zn–O", "bonds_made": "1 In–O and 1 Zn–O"}, "hydrogen": [{"nearest_O_Å": 0.988, "next_O_Å": 1.88, "between_those_O_Å": 2.74, "nearest_O's_metals": "Zn at 1.96 Å (4 O), Zn at 2.04 Å (3 O), In at 2.20 Å (6 O)", "Bader_charge_e": 0.61}], "atoms_within_3.5_Å_of_the_moving_H_xyz": "H 0.00 0.00 0.00; O -0.70 -0.62 -0.33; O 1.52 0.97 -0.54; Zn -0.05 -0.22 -2.22; Zn -0.33 -2.38 0.43; O 0.26 1.35 2.03; Zn 1.97 0.50 1.42; In -1.32 2.13 0.89; In -2.87 -0.29 -0.20; O 2.13 -1.59 1.33; O -2.38 0.53 1.84; O -1.35 0.99 -2.57; O -0.52 -2.10 2.38; O 1.36 -1.24 -2.67; Zn 2.96 0.07 -1.40; O -0.33 3.38 -0.49; O -2.94 1.80 -0.41; In -0.92 0.01 3.38", "imaginary_wavenumber_cm⁻¹": 83, "over_the_lowest_site_eV": {"r²SCAN": 1.38, "HSE06": 1.45, "DD-PBE0": 1.46, "HISS": 1.63, "HSE06, relaxed": 1.44}, "prefactor_from_r²SCAN's_lowest_site_THz": {"100 °C": 31.0, "200 °C": 30.0, "300 °C": 31.0, "400 °C": 32.0}, "share_of_the_network's_resistance_in_r²SCAN": {"100 °C": "7%", "400 °C": "13%"}}, {"step": "the proton moves to another O, with its O–H bond whole at the top", "top": "a saddle", "sites": ["Sn2Zn", "In2Sn"], "H_moves_Å": 1.4, "film's_change": {"furthest_move": "In by 0.38 Å", "bonds_made": "2 In–O"}, "hydrogen": [{"nearest_O_Å": 1.011, "next_O_Å": 1.63, "between_those_O_Å": 2.52, "nearest_O's_metals": "In at 2.17 Å (5 O), Sn at 2.18 Å (6 O), In at 2.21 Å (6 O)", "Bader_charge_e": 0.62}], "atoms_within_3.5_Å_of_the_moving_H_xyz": "H 0.00 0.00 0.00; O -0.18 0.70 0.71; O 1.14 -0.59 -1.02; O -1.37 -1.17 -1.45; In 1.86 0.40 1.40; Sn -1.22 2.24 -0.44; Sn 0.90 -2.43 -0.28; Sn -0.04 -0.30 -2.68; O -0.53 1.64 -2.21; O 1.74 -1.72 1.47; In -1.30 0.70 2.61; O -0.55 -3.17 0.87; O -2.59 -1.00 1.96; O -3.08 1.36 -0.63; O -1.90 2.53 1.47; O 0.60 3.38 -0.67", "imaginary_wavenumber_cm⁻¹": 69, "over_the_lowest_site_eV": {"r²SCAN": 1.44, "HSE06": 1.42, "DD-PBE0": 1.42, "HISS": 1.43, "HSE06, relaxed": 1.42}, "prefactor_from_r²SCAN's_lowest_site_THz": {"100 °C": 5.4, "200 °C": 5.5, "300 °C": 5.7, "400 °C": 5.8}, "share_of_the_network's_resistance_in_r²SCAN": {"100 °C": "5%", "400 °C": "7%"}}, {"step": "the film rearranges about the defect", "top": "a saddle", "sites": ["In2Zn2"], "H_moves_Å": 1.09, "film's_change": {"furthest_move": "Zn by 1.84 Å", "move_over_0.5_Å": "1 Zn and 1 In", "bonds_broken": "1 Zn–O", "bonds_made": "2 Zn–O"}, "hydrogen": [{"nearest_O_Å": 0.992, "next_O_Å": 1.88, "between_those_O_Å": 2.77, "nearest_O's_metals": "Zn at 1.93 Å (3 O), Zn at 2.08 Å (4 O), In at 2.20 Å (6 O)", "Bader_charge_e": 0.62}], "atoms_within_3.5_Å_of_the_moving_H_xyz": "H 0.00 0.00 0.00; O -0.29 0.14 -0.94; O -0.09 -1.05 1.56; Zn -0.21 -1.75 -1.35; O -1.89 1.45 1.01; O 0.77 2.25 1.26; In -2.43 0.64 -1.04; O 2.65 -0.64 0.52; Zn 0.84 0.95 -2.48; In -0.48 0.94 2.58; Zn 2.45 1.39 0.59; In -0.75 2.96 0.03; Zn -1.61 -2.42 1.30; O 2.15 1.89 -1.39; O -1.73 -2.66 -0.63; O 1.45 -2.56 -1.81", "imaginary_wavenumber_cm⁻¹": 57, "over_the_lowest_site_eV": {"r²SCAN": 1.58, "HSE06": 1.64, "DD-PBE0": 1.64, "HISS": 1.75, "HSE06, relaxed": 1.61}, "prefactor_from_r²SCAN's_lowest_site_THz": {"100 °C": 9.6, "200 °C": 10.0, "300 °C": 11.0, "400 °C": 11.0}, "share_of_the_network's_resistance_in_r²SCAN": {"100 °C": "1%", "400 °C": "2%"}, "sets_the_barrier_in": ["r²SCAN", "HSE06", "DD-PBE0", "HSE06, relaxed"]}, {"step": "the proton moves to another O", "top": "a saddle", "sites": ["Sn3", "In2Sn"], "H_moves_Å": 1.82, "film's_change": {"furthest_move": "O by 0.40 Å", "bonds_made": "1 In–O"}, "hydrogen": [{"nearest_O_Å": 1.197, "next_O_Å": 1.31, "between_those_O_Å": 2.49, "nearest_O's_metals": "Sn at 2.17 Å (6 O), In at 2.22 Å (5 O), In at 2.23 Å (6 O)", "Bader_charge_e": 0.61}], "atoms_within_3.5_Å_of_the_moving_H_xyz": "H 0.00 0.00 0.00; O 0.47 0.79 0.77; O -0.37 -0.74 -1.02; Sn -0.33 2.53 -0.24; O 2.36 -0.42 -1.04; Sn 0.93 0.02 -2.46; Sn 1.77 -2.12 -0.08; O -2.20 1.67 -0.42; O 0.45 1.96 -2.02; O -1.80 -0.70 2.20; In -0.50 1.03 2.76; In 2.58 0.68 1.47; O 0.30 -2.85 1.08; Zn -1.59 -2.43 1.14; Zn -2.98 0.38 0.99; Sn -2.20 -1.52 -1.85; O 2.56 -1.42 1.67; O -3.22 -1.23 -0.10; O -0.99 2.89 1.66", "imaginary_wavenumber_cm⁻¹": 1093, "over_the_lowest_site_eV": {"r²SCAN": 1.43, "HSE06": 1.58, "DD-PBE0": 1.59, "HISS": 1.85, "HSE06, relaxed": 1.57}, "prefactor_from_r²SCAN's_lowest_site_THz": {"100 °C": 7700.0, "200 °C": 3600.0, "300 °C": 2300.0, "400 °C": 1700.0}, "share_of_the_network's_resistance_in_r²SCAN": {"100 °C": "0%", "400 °C": "0%"}, "sets_the_barrier_in": ["HISS"]}], "long-range_barrier_eV": {"r²SCAN": 1.58, "HSE06": 1.64, "DD-PBE0": 1.65, "HISS": 1.85, "HSE06, relaxed": 1.61}, "its_range_across_methods": {"eV": 0.27, "percent_of_their_mean": 16}, "that_barrier_plus_the_lowest_site's_formation_energy_eV": {"r²SCAN": -0.16, "HSE06": -0.04, "DD-PBE0": 0.29, "HISS": 0.42, "HSE06, relaxed": 0.0}, "level_(+1/−1)_between_the_lowest_forms,_with_H⁻_alone_at_−1,_from_the_conduction_edge_eV": {"r²SCAN": 1.48, "HSE06": 1.4, "DD-PBE0": 1.06, "HISS": 0.95, "HSE06, relaxed": 1.32}, "that_level_with_the_lower_of_H⁻_and_a_hydroxyl_beside_two_trapped_electrons_eV": {"r²SCAN": 1.21, "HSE06": 1.05, "DD-PBE0": 0.73, "HISS": 0.75, "HSE06, relaxed": 0.99}, "methods_agree_on_that_one's_sign": true, "note_on_it": "In r²SCAN it rests on a shallow trap, whose electrons the band may take in a larger cell.", "diffusivity": {"100 °C": {"log10_of_D_in_cm²/s": {"r²SCAN": -20.9, "HSE06": -21.6, "DD-PBE0": -21.7, "HISS": -23.4, "HSE06, relaxed": -21.3}, "range_in_decades": 2.5, "log10_of_D_at_the_edge": "the same", "proton's_over_deuteron's_in_r²SCAN": 3.0}, "200 °C": {"log10_of_D_in_cm²/s": {"r²SCAN": -17.0, "HSE06": -17.3, "DD-PBE0": -17.4, "HISS": -18.7, "HSE06, relaxed": -17.1}, "range_in_decades": 1.7, "log10_of_D_at_the_edge": "the same", "proton's_over_deuteron's_in_r²SCAN": 2.2}, "300 °C": {"log10_of_D_in_cm²/s": {"r²SCAN": -14.4, "HSE06": -14.6, "DD-PBE0": -14.7, "HISS": -15.6, "HSE06, relaxed": -14.4}, "range_in_decades": 1.2, "log10_of_D_at_the_edge": "the same", "proton's_over_deuteron's_in_r²SCAN": 1.8}, "400 °C": {"log10_of_D_in_cm²/s": {"r²SCAN": -12.6, "HSE06": -12.7, "DD-PBE0": -12.8, "HISS": -13.5, "HSE06, relaxed": -12.6}, "range_in_decades": 0.9, "log10_of_D_at_the_edge": "the same", "proton's_over_deuteron's_in_r²SCAN": 1.6}}, "Arrhenius_fit_of_D": {"activation_energy_eV": {"r²SCAN": 1.38, "HSE06": 1.47, "DD-PBE0": 1.49, "HISS": 1.66, "HSE06, relaxed": 1.44}, "log10_of_D0_in_cm²/s": {"r²SCAN": -2.3, "HSE06": -1.7, "DD-PBE0": -1.6, "HISS": -1.0, "HSE06, relaxed": -1.8}}, "notes": ["The defect was undone at 51 minima of charge +1, and gains of up to 0.14 eV were added back at 3 of all 343."], "run_times": ["rough r²SCAN relaxations of a search, in our DFT code, 57 runs (150 atoms): 38 to 438 s each on 4 vCPUs (AMD EPYC, Intel Xeon).", "rough r²SCAN searches for saddles, from guesses or nudged elastic bands, with their descents, in our DFT code, 365 runs (151 atoms): 79 to 2,863 s each on 4 vCPUs (AMD EPYC, Intel Xeon).", "rough r²SCAN nudged elastic bands with twice the images, and their saddles and descents, in our DFT code (151 atoms): 1,247 s on 8 vCPUs (Intel Xeon).", "r²SCAN relaxation and single point, in our DFT code, 4 runs (151 atoms): 308 to 550 s each on 8 vCPUs (Intel Xeon).", "single points in HSE06, DD-PBE0, HISS, with the search for lower states, in our DFT code, 15 runs (151 atoms): 37 to 72 s each on one H100.", "HSE06 relaxation and single point, in our DFT code, 4 runs (151 atoms): 23 to 34 s each on one H100.", "the whole cell's rough r²SCAN force constants, by finite differences, in our DFT code, 15 runs (151 atoms): 108 to 175 s each on one H100.", "r²SCAN saddle search and single point, in our DFT code, 11 runs (151 atoms): 176 to 850 s each on 8 vCPUs (AMD EPYC, Intel Xeon).", "HSE06 saddle search and single point, in our DFT code, 11 runs (151 atoms): 30 to 61 s each on one H100.", "the molecule H₂ in each method, in our DFT code (2 atoms): 73 s on one H200."]}